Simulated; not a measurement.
{"formula": "KCu7S4", "space_group": "P1", "property": "relaxed structure and formation energy", "method": {"name": "r²SCAN", "program": "dft", "known_error": "On compounds other than oxides and halides in our tests, it missed measured formation enthalpies by 0.06 eV per atom and volumes by 1.6% on average. Its competing phases and elements may have used any of our builds. Put on one zero, their energies agreed within 0.13 meV per atom in nine of ten, but about one magnetic run in fifty ended in another state."}, "notes": ["The hull is built from a list of measured and predicted phases of these elements, in the same method. Most of those were relaxed by a learned potential and then loosely by DFT, which in a few left the potential's cell as it was.", "In our tests the cohesive energies of 22 transition metals missed by 0.4 eV per atom on average, and a compound carries its elements' errors in proportion.", "A label such as Cu1 counts that element's sites, in the structure's order.", "The formation energy is relative to bcc K, fcc Cu and orthorhombic S₈.", "Our list of phases has no other structure of this formula, so none was compared.", "r²SCAN puts Cu's and Ag's filled d levels too high, so such a compound's gap is typically 0.6 to 1.1 eV too narrow, and can close."], "structure": {"cell": {"a": 3.857, "b": 7.337, "c": 7.327, "alpha": 85.09, "beta": 75.29, "gamma": 76.65}, "sites": [["K", "1a", 0, 0, 0], ["Cu", "1a", 0.3147, 0.4423, 0.0702], ["Cu", "1a", 0.2604, 0.928, 0.4939], ["Cu", "1a", 0.4451, 0.5897, 0.6234], ["Cu", "1a", 0.7191, 0.3784, 0.3155], ["Cu", "1a", 0.8452, 0.5816, 0.8636], ["Cu", "1a", 1.0092, 0.6569, 0.3751], ["Cu", "1a", 0.9993, 0.3208, 0.6039], ["S", "1a", 0.2808, 0.1945, 0.319], ["S", "1a", 0.4023, 0.321, 0.7891], ["S", "1a", 0.5675, 0.6652, 0.172], ["S", "1a", 0.7419, 0.8253, 0.6443]], "relaxed_in": "r²SCAN", "before_relaxation": {"source": "a calculated one from the Materials Project", "space_group": "P1", "cell": {"a": 3.844, "b": 7.369, "c": 7.404, "alpha": 85.2, "beta": 75.17, "gamma": 75.81}, "sites": [["K", "1a", 0, 0, 0], ["Cu", "1a", 0.2764, 0.4201, 0.0869], ["Cu", "1a", 0.3035, 0.9066, 0.4594], ["Cu", "1a", 0.3819, 0.6074, 0.6588], ["Cu", "1a", 0.6645, 0.3817, 0.3384], ["Cu", "1a", 0.7971, 0.5755, 0.8933], ["Cu", "1a", 0.9551, 0.6554, 0.389], ["Cu", "1a", 0.9923, 0.3355, 0.6158], ["S", "1a", 0.2489, 0.1963, 0.3373], ["S", "1a", 0.4126, 0.3179, 0.7979], ["S", "1a", 0.5428, 0.6697, 0.1922], ["S", "1a", 0.7799, 0.8166, 0.6617]]}}, "values": {"formation_energy_eV_per_atom": -0.383, "energy_above_hull_meV_per_atom": 27, "cohesive_energy_eV_per_atom": 3.71, "band_gap_eV": 0.7, "gap_is_direct": true, "least_direct_gap_eV": 0.7, "density_g_per_cm3": 5.21, "volume_Å3_per_atom": 16.26, "magnetic_order": "none", "dimensions_of_bonding": 3, "is_polar": true, "nearest_neighbours_Å": {"Cu–S": 2.23, "K–S": 3.19}, "neighbours": {"K": "8 S at 3.19 to 3.45 Å [KS₈ cube]", "Cu1": "4 S (3 at 2.23 to 2.46 and 1 at 2.91 Å) and 5 Cu at 2.58 to 2.70 Å [CuS₄ tetrahedron, uneven bonds, angles 94 to 132°]", "Cu2": "4 S (3 at 2.25 to 2.34 and 1 at 3.00 Å) and 3 Cu (1 at 2.59, 1 at 2.70 and 1 at 2.94 Å) [CuS₄, with angles of 96 to 126°]", "Cu3": "3 S (1 at 2.24, 1 at 2.32 and 1 at 2.84 Å) and 8 Cu at 2.54 to 2.93 Å [1 more S at 3.24 Å]", "Cu4": "3 S (1 at 2.28, 1 at 2.29 and 1 at 2.39 Å) and 5 Cu at 2.57 to 2.69 Å", "Cu5": "3 S (1 at 2.31, 1 at 2.33 and 1 at 2.50 Å) and 5 Cu at 2.54 to 2.68 Å [1 more S at 3.01 Å]", "Cu6": "3 S (2 at 2.30 and 1 at 2.52 Å) and 6 Cu at 2.57 to 2.86 Å", "Cu7": "3 S (1 at 2.26, 1 at 2.31 and 1 at 2.36 Å) and 6 Cu at 2.54 to 2.94 Å", "S1 and S2": "5 Cu at 2.23 to 2.50 Å and 2 K at 3.19 to 3.45 Å", "S3": "8 Cu (5 at 2.29 to 2.52 and 3 at 2.91 to 3.24 Å) and 2 K at 3.27 and 3.29 Å", "S4": "6 Cu (5 at 2.28 to 2.34 and 1 at 2.84 Å) and 2 K at 3.42 and 3.45 Å"}, "shortest_distances_of_other_pairs_Å": {"K–Cu": 3.53, "K–K": 3.86}, "lowest_mixture_of_other_formulas": [{"formula": "KCu3S2", "space_group": "P-3m1", "share_of_atoms": 0.5, "formation_energy_eV_per_atom": -0.597, "structure_is_by_analogy": true}, {"formula": "Cu3S2", "space_group": "P-42_1m", "share_of_atoms": 0.417, "formation_energy_eV_per_atom": -0.267, "structure_is_by_analogy": true}, {"formula": "Cu", "share_of_atoms": 0.083}], "energy_above_that_mixture_meV_per_atom": 27}, "notes_on_the_results": {"notes": ["DFT reaches this structure both by itself and after a learned potential has taken the relaxation's first steps. No distortion of lower symmetry was looked for, except any that an order of spins or orbitals brings, so the crystal may be unstable against one.", "Through its 3 to 4 S, each Cu shares edges with 0 to 4 Cu, and corners with 10 to 14 Cu (Cu–S–Cu 63 to 167°). That count leaves out K.", "The KCu₃S₂ in the mixture lies 23 meV per atom below a measured form, which is in space group C2/m (COD 7221193).", "No moments survive from a start with parallel spins.", "The band gap is direct, at Γ."]}, "run_times": {"relaxation_and_ground_state": ["The learned potential PET-MAD, first guess at the structure, which DFT may not use (12 atoms): 19 s on 4 vCPUs (Intel Xeon).", "r²SCAN single point, 5 runs (12 atoms): from 42 s (54 k-points, spin-polarised) to 67 s (256 k-points) on 4 vCPUs (Intel Xeon), summing to 4.4 min.", "r²SCAN relaxation, 2 runs (12 atoms): 66 s (54 k-points, 8 steps) and 1.8 min (108 k-points, 7 steps) on 4 vCPUs (Intel Xeon 6975P-C).", "r²SCAN single point with band energies, 2 runs (12 atoms, 144 k-points): 43 s (bands at 7 k-points) and 72 s (bands at 370 k-points) on 4 vCPUs (Intel Xeon 6975P-C).", "Together these used 38 vCPU-minutes."]}}